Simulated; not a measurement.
{"formula": "Cu2MgS2", "space_group": "P-3m1", "property": "relaxed structure and formation energy", "method": {"name": "r²SCAN", "program": "dft", "known_error": "On compounds other than oxides and halides in our tests, it missed measured formation enthalpies by 0.06 eV per atom and volumes by 1.6% on average. Its competing phases and elements may have used any of our builds. Put on one zero, their energies agreed within 0.13 meV per atom in nine of ten, but about one magnetic run in fifty ended in another state."}, "notes": ["A learned potential took the relaxation's first steps, and DFT finished it. No distortion of lower symmetry was looked for, except any that an order of spins or orbitals brings, so the crystal may be unstable against one.", "The hull is built from a list of measured and predicted phases of these elements, in the same method. Most of those were relaxed by a learned potential and then loosely by DFT, which in a few left the potential's cell as it was.", "In our tests the cohesive energies of 22 transition metals missed by 0.4 eV per atom on average, and a compound carries its elements' errors in proportion.", "The formation energy is relative to fcc Cu, hcp Mg and orthorhombic S₈.", "r²SCAN puts Cu's and Ag's filled d levels too high, so such a compound's gap is typically 0.6 to 1.1 eV too narrow, and can close."], "values": {"formation_energy_eV_per_atom": -0.744, "energy_above_hull_meV_per_atom": 61, "cohesive_energy_eV_per_atom": 3.83, "band_gap_eV": 1.37, "gap_is_direct": false, "least_direct_gap_eV": 1.55, "density_g_per_cm3": 4.63, "volume_Å3_per_atom": 15.45, "magnetic_order": "none", "dimensions_of_bonding": 3, "is_polar": false, "nearest_neighbours_Å": {"Cu–S": 2.35, "Mg–S": 2.62}, "neighbours": {"Cu": "4 S (1 at 2.35 and 3 at 2.39 Å) and 3 Cu at 2.57 Å [CuS₄ tetrahedron, angles 104 to 115°]", "Mg": "6 S at 2.62 Å [MgS₆ octahedron]", "S": "4 Cu (1 at 2.35 and 3 at 2.39 Å) and 3 Mg at 2.62 Å"}, "shortest_distances_of_other_pairs_Å": {"Cu–Mg": 3.28, "Mg–Mg": 3.77}, "lowest_mixture_of_other_formulas": [{"formula": "Cu3S2", "space_group": "P-42_1m", "share_of_atoms": 0.5, "formation_energy_eV_per_atom": -0.267, "structure_is_by_analogy": true}, {"formula": "MgS", "space_group": "Fm-3m", "share_of_atoms": 0.4, "formation_energy_eV_per_atom": -1.677, "structure_is_from": "the Materials Project"}, {"formula": "Cu", "share_of_atoms": 0.1}], "energy_above_that_mixture_meV_per_atom": 61}, "structure": {"cell": {"a": 3.77, "c": 6.277}, "sites": [["Cu", "2d", "1/3", "2/3", 0.3919], ["Mg", "1a", 0, 0, 0], ["S", "2d", "1/3", "2/3", 0.7669]], "relaxed_in": "r²SCAN", "before_relaxation": {"source": "a calculated one from the Open Quantum Materials Database", "space_group": "P-3m1", "cell": {"a": 3.793, "c": 6.258}, "sites": [["Cu", "2d", "1/3", "2/3", 0.386], ["Mg", "1a", 0, 0, 0], ["S", "2d", "1/3", "2/3", 0.7673]]}}, "notes_on_the_results": {"notes": ["Through its 4 S, Cu shares edges with 3 Cu and 3 Mg, and corners with 6 Cu (Cu–S–Cu 104°) and 6 Mg. Through its 6 S, Mg shares edges with 6 Cu and 6 Mg, and corners with 12 Cu.", "Another structure of this formula, one from the Materials Project in space group R3m, lies 81 meV per atom above the crystal.", "No moments survive from a start with parallel spins.", "The band gap is indirect, from a point near k = (0.07, 0.06, 0) to Γ. At their nearest, the two edges' k-points lie 0.22 Å⁻¹ apart. The least direct gap lies at Γ. Here k is in the reciprocal axes of the conventional cell."]}, "run_times": {"relaxation_and_ground_state": ["The learned potential PET-MAD, first guess at the structure, which DFT may not use (5 atoms): 15 s on 4 vCPUs (AMD EPYC).", "r²SCAN single point, 2 runs (5 atoms): 7 s (144 k-points, spin-polarised) and 11 s (576 k-points) on 4 vCPUs (AMD EPYC).", "r²SCAN relaxation (5 atoms, 144 k-points, 6 steps): 9 s on 4 vCPUs (AMD EPYC).", "r²SCAN single point with band energies, 4 runs (5 atoms, 144 k-points): from 5 s to 8 s (both of those: bands at 21 k-points) on 4 vCPUs (AMD EPYC), summing to 27 s.", "Together these used 4.6 vCPU-minutes."]}}